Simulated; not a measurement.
{"formula": "CuRhTeO6", "space_group": "C2/c", "property": "orbital make-up of the electronic states", "method": {"name": "r²SCAN+U (U = 3 eV on Cu), with Löwdin's projections of the states", "program": "our DFT code", "known_error": "In our tests on eleven compounds of Cr to Ni, VASP's U, which acts on other orbitals than our DFT code's, gave the d states 1 to 9 points more of the valence edge, in one made the lowest empty state another band's, and moved the d states' centre up by up to 0.4 eV and the anion's p down by up to 0.6 in the five where those were compared, while another choice of orbitals often changes a share by 10 to 60% of itself."}, "notes": ["Our DFT code projects the states on free atoms' orbitals, made orthogonal by Löwdin's method, and our own script averages over energy, so counts and shares are approximate.", "A shell's centre is the mean energy of the middle 80% of its filled states, over all its element's atoms, and its marks are the means around their 10% and 90% points. Its count includes its share of the bonds, so a formally empty shell has one too.", "What a shell has below the lowest energy that is counted, as in the 2s bands of N, O and F, is left out, so its count can be short.", "Energies are from the Fermi level, and states are counted down to −12 eV, or −17 for Te 5s. A shell may have gaps between its marks, so its centre is a mean and needn't be a level. Weight in a distant band can pull a mark far out, and the centre too.", "The U lowers the filled states of the shell that it acts on and raises the empty ones, so these figures depend on its size.", "Densities of states are of both spins, and are converged to about 5%, except beside narrow peaks and in dips. Those at the Fermi level are averaged over about 0.1 eV, so beside a steep edge they take in its tail.", "The rest of the states lies in shells that aren't named, such as most elements' outer s, or in no orbital, as between the atoms. Most metals' empty p shells aren't projected on, so their neighbours' counts and shares take in part of that weight.", "These states are calculated without spin–orbit coupling, which would split Te 5p.", "The remaining notes are on the crystal's structure and ground state.", "The magnetic orders were compared without spin–orbit coupling, which is strong on Rh, and can change which is lowest.", "r²SCAN+U can choose the wrong magnetic order, or give one to a crystal that really has none.", "With a U, an order of the d orbitals can distort a crystal far more than it really does."], "caution": "The crystal's structure or ground state is in some doubt; see the notes after the results.", "values": {"filled_shells": {"Cu 3d": {"electrons_per_atom": 9.2, "centre_eV": -3.97, "lower_mark_eV": -6.0, "upper_mark_eV": -2.1}, "Rh 4d": {"electrons_per_atom": 7.0, "centre_eV": -3.15, "lower_mark_eV": -6.7, "upper_mark_eV": -0.3}, "Te 5s": {"electrons_per_atom": 0.8, "centre_eV": -10.22, "lower_mark_eV": -10.8, "upper_mark_eV": -4.5}, "Te 5p": {"electrons_per_atom": 1.2, "centre_eV": -6.45, "lower_mark_eV": -7.5, "upper_mark_eV": -3.1}, "O 2p": {"electrons_per_atom": 4.9, "centre_eV": -3.79, "lower_mark_eV": -7.0, "upper_mark_eV": -1.2}}, "states_at_the_fermi_level_per_eV_per_atom": 0.33, "mean_states_per_eV_per_atom_in_ranges_from_the_fermi_level": {"−1.5 to 0 eV": 0.5, "−0.3 to 0 eV": 0.46, "0 to 0.3 eV": 0.24, "0 to 1.5 eV": 0.15}, "shares_at_the_fermi_level_percent": {"Rh 4d": 47, "O 2p": 47, "Cu 3d": 3, "Te 5p": 1, "Te 5s": 1, "the rest": 2}, "states_at_the_fermi_level_per_eV_per_atom_of_its_element": {"Cu 3d": 0.084, "Rh 4d": 1.41, "Te 5s": 0.015, "Te 5p": 0.022, "O 2p": 0.23}}, "structure": {"cell": {"a": 5.243, "b": 8.639, "c": 8.883, "beta": 95.62}, "sites": [["Cu", "4a", 0, 0, 0], ["Rh", "4e", 0, 0.3296, 0.25], ["Te", "4e", 0, 0.666, 0.25], ["O", "8f", 0.1302, 0.4991, 0.1341], ["O", "8f", 0.1573, 0.1778, 0.6311], ["O", "8f", 0.1666, 0.169, 0.1295]], "relaxed_in": "r²SCAN+U (U = 3 eV on Cu)", "starting_structure": "a calculated one from the Alexandria database"}, "ground_state": {"method": "r²SCAN+U", "program": "our DFT code", "energy_above_hull_meV_per_atom": 79, "magnetic_order": "ferromagnetic", "kind_of_order_is_decided_in_this_method": false}, "notes_on_the_results": {"notes": ["Within 1.5 eV of the Fermi level the density of states, per eV and atom and averaged over about 0.1 eV, is highest (0.74) at −0.50 eV. It stays above half of that from −0.72 to −0.03 eV. Unaveraged, it is under 0.002, as in a gap or a very light band, from about +0.53 to +0.88 eV.", "The remaining notes are on the crystal's structure and ground state.", "The crystal's relaxation began in space group P-31c with 18 atoms in the primitive cell, and didn't keep that symmetry.", "The magnetic order is undecided, since the lowest states are too close to rank with confidence.", "The electrons with a U may settle in several states, and this is the lowest that a search found in this cell.", "The crystal comes out as a metal with its U, which suits insulators: a U favours moments, and an order of charges or orbitals that would open a gap can be missed."]}, "run_times": {"this_property": ["Our DFT code, r²SCAN+U single point with density of states (18 atoms, 256 k-points, 1,800-point k-mesh for the density of states, spin-polarised): 2.5 min on 16 vCPUs (AMD EPYC)."]}}